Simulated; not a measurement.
{"formula": "ZnSiAs2", "space_group": "I-42d", "property": "point defect", "of": {"defect": "Si on Zn's site"}, "method": {"name": "r²SCAN supercell at one k-point, searched from several starting structures in PBEsol, corrected for its size, and set against HSE06's band edges", "program": "VASP 6.6.1, with our DFT code for the band edges and the permittivity, and pydefect 0.10.1 for the correction", "known_error": "This sort of defect wasn't checked systematically, but donors' levels deeper than 0.1 eV were 0.4 eV from measured ones on average, and anion vacancies' 0.6 eV; formation energies were 0.5 eV off for Schottky and Frenkel pairs, nearly all in halides, and a like calculation of neutral oxygen vacancies was 0.8 eV off."}, "notes": ["The remaining notes are on the crystal's structure and ground state.", "The gap in r²SCAN is typically 20 to 30% too narrow, by our tests."], "caution": "Some of these results are doubtful; see the notes after them.", "values": {"host_band_gap_eV": 1.77, "stable_charges": [2, 1, 0], "transition_levels": [{"charges": "+2/+1", "above_valence_band_eV": 1.0, "below_conduction_band_eV": 0.77}, {"charges": "+1/0", "above_valence_band_eV": 1.27, "below_conduction_band_eV": 0.5}], "formation_energy_with_fermi_level_at_valence_band_top_eV": {"+2": -0.09, "+1": 0.91, "0": 2.18, "-1": 4.13, "-2": 5.83}, "formation_energy_with_fermi_level_in_mid_gap_eV": 1.68, "growth_for_these_energies": {"favours_the_defect": "most", "chemical_potentials_from_elements_at_0_K_eV": {"Si": 0.0, "Zn": -0.62}, "in_equilibrium_with": ["solid SiAs (structure by analogy)"]}, "opposite_growth": {"chemical_potentials_from_elements_at_0_K_eV": {"Si": -0.45, "Zn": -0.22}, "in_equilibrium_with": ["solid Zn₃As₂ from the Materials Project", "solid ZnAs₂ from the Materials Project"], "adds_to_formation_energy_eV": 0.85}, "unpaired_electrons": {"+2": 0, "+1": 1, "0": 0}, "capture_of_a_carrier": {"charge_before": 1, "captures": "hole", "zero_phonon_line_eV": 1.0, "relaxation_energy_eV": 0.31, "mean_phonon_energy_meV": 31, "huang_rhys_factor": 10.1, "classical_barrier_to_nonradiative_capture_eV": 0.39, "emission_peak_if_radiative_eV": 0.69, "emission_width_at_300_K_eV": 0.31}}, "structure": {"cell": {"a": 5.606, "c": 10.926}, "sites": [["Zn", "4a", 0, 0, 0], ["Si", "4b", 0, 0, 0.5], ["As", "8d", 0.2628, 0.25, 0.125]], "relaxed_in": "r²SCAN", "starting_structure": "a calculated one from the Materials Project"}, "ground_state": {"method": "r²SCAN", "program": "our DFT code", "energy_above_hull_meV_per_atom": 0, "magnetic_order": "none"}, "notes_on_the_results": {"notes": ["Charges from +2 to −2 were calculated, in a supercell of 48 atoms whose images lie 10.4 Å apart. There, at one mean-value k-point, away from Γ, VASP relaxed 18 defect structures with PBEsol, and then, with r²SCAN, the best at each charge that the defect held. A relaxation stops, often at its first step in the second functional, once it is predicted to gain under 4 meV more in the first or 8 meV in the second, and that gain is counted. One that runs out of steps may have up to 50 meV left. The size correction (after Kumagai and Oba) uses a static permittivity of 12.6.", "Aligned by the mean electrostatic potential, HSE06's valence-band top lies 0.22 eV below r²SCAN's, and its conduction-band bottom 0.12 eV above r²SCAN's, whose gap is 1.43 eV with the supercell's settings. Unless it is said below, a deep level stays put while those edges move, so its depth changes by that edge's shift.", "No negative state was found to be stable in the gap (though the crossing (0/−2) lies only 0.05 eV inside the conduction band).", "At a charge of +2, it has 4 As at 2.41 Å, where Zn had 4 As at 2.45 Å. At a charge of +1, with one unpaired electron and 57% of the atoms' spin on one Si and two As, it has 4 As at 2.43 Å, where Zn had 4 As at 2.45 Å. At a charge of 0, it has 3 As at 2.43 Å, 1 Zn at 2.87 Å and 1 Si at 2.91 Å, where Zn had 4 As at 2.45 Å, and lies 1.4 Å off the site.", "At a charge of −2 it or the atoms near it can rearrange, but the best such structure that was found misses being stable by 0.11 eV where it comes nearest: it has 3 As at 2.33 to 2.64 Å and 1 Si at 2.39 Å, where Zn had 4 As at 2.45 Å, and lies 1.5 Å off the site.", "At a charge of +1 the defect can capture a hole from the valence-band top, which frees 1.00 eV. The atoms then move, by 2.9 amu^½ Å in mass-weighted distance, and give 0.31 eV to phonons, so the emission peaks at 0.69 eV. Of that relaxation, 0.03 eV is the correction for the cell's size, mostly for the ions' polarisation beyond it. The motion and its forces are only those within the cell. By the forces that set off that motion, the phonons' mean energy is 31 meV, and so the Huang–Rhys factor is 10. That makes the band 0.23 eV wide at half its height in the cold, and 0.31 eV at 300 K. The two states' parabolas cross 0.39 eV up, which is the classical barrier to capture without light. Any error in HSE06's gap passes into these energies. Stiff modes rule the phonons' mean energy, so the Huang–Rhys factor is a lower bound. In our tests in GaN, this method's emission peaks were 0.15 to 0.9 eV too low.", "With the Fermi level less than 0.04 eV above the valence-band top its energy is below zero, so it would form until it had pushed the Fermi level back.", "At a charge of −1, where it isn't stable, the last carriers may be the band's own, which only so small a cell holds near the defect. Only the nearest neighbours are listed, so longer bonds may be left out."]}, "run_times": {"this_property": ["Our DFT code, r²SCAN single point (8 atoms, 75 k-points): 4 s on 4 vCPUs (AMD EPYC).", "Our DFT code, HSE06 single point with band energies (8 atoms, 5×5×5 k-mesh, bands at 3 k-points): 44 s on 16 vCPUs (AMD EPYC).", "Our DFT code, r²SCAN single point with band energies (8 atoms, 5×5×5 k-mesh, bands at 4 k-points): 4 s on 4 vCPUs (AMD EPYC).", "Our DFT code, r²SCAN DFPT Γ-point phonons, permittivity and Born charges with their ground state (8 atoms, 147 k-points, 9×9×9 k-mesh for the density and further k-points of its own for the field's response): 49 s on 16 vCPUs (AMD EPYC).", "pydefect, finite-size charge corrections, 19 runs: 1 to 3 s each on 4 vCPUs, summing to 38 s.", "Its runs, timed or not, include those on the perfect crystal, and any on an element, but not those behind its hull of competing phases."]}}